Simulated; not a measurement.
{"formula": "Pd4GaAs", "space_group": "Pnma", "property": "plasma frequency and Fermi velocity", "method": {"name": "r²SCAN", "program": "The DFT code and BoltzTraP2 26.3.1", "known_error": "In our tests on 28 metals, its plasma frequencies missed the measured ones by 13% in the median and were mostly too high, most of all in the magnets Fe and FeSn, at 1.7 and 2.6 times the measured."}, "notes": ["BoltzTraP2 interpolated the bands from 1823 irreducible k-points. The sums over the Fermi surface are at 300 K, without spin–orbit coupling. The plasma frequency is Drude's, unscreened. All electrons are taken to have one mean free path λ, which isn't calculated. Correlations that make electrons heavier are left out."], "values": {"plasma_frequency_eV": 3.5, "rms_fermi_velocity_1e5_m_per_s": 5.94, "resistivity_times_mean_free_path_1e-16_ohm_m2": 25.2, "lowest_plasma_frequency_eV": 3.21, "highest_plasma_frequency_eV": 3.8, "resistivity_times_mean_free_path_along_best_axis_1e-16_ohm_m2": 21.4, "resistivity_times_mean_free_path_along_worst_axis_1e-16_ohm_m2": 28.3}, "structure": {"cell": {"a": 6.67, "b": 3.489, "c": 15.673}, "sites": [["Pd", "4c", 0.0237, 0.25, 0.0693], ["Pd", "4c", 0.0448, 0.25, 0.7866], ["Pd", "4c", 0.1306, 0.25, 0.559], ["Pd", "4c", 0.1236, 0.25, 0.3401], ["Ga", "4c", 0.2586, 0.25, 0.1912], ["As", "4c", 0.2503, 0.25, 0.9398]], "relaxed_in": "r²SCAN", "starting_structure": "a calculated one from the Alexandria database"}, "ground_state": {"method": "r²SCAN", "program": "dft", "energy_above_hull_meV_per_atom": 8, "magnetic_order": "none"}, "notes_on_the_results": {"notes": ["The plasma frequency is 3.80 eV along b, 3.47 along c and 3.21 along a, with a root mean square of 3.50. On their own k-mesh, these sums have 0.20 states per eV and atom at the Fermi level.", "The resistivity times λ is 21.4 × 10⁻¹⁶ Ω m² along b, 27.0 along c and 28.3 along a, with a harmonic mean of 25.2.", "The remaining notes are on the crystal's structure and ground state.", "The crystal lies 8 meV per atom above another structure of this formula, one built by analogy with a form of Pd₄SiAs, in space group Pnma too but with its atoms arranged differently."]}, "run_times": {"this_property": ["r²SCAN single point with band energies, 13 runs (24 atoms, 140 k-points): from 18 s (bands at 51 k-points) to 3.3 min (bands at 456 k-points) on 16 vCPUs, summing to 25 min.", "BoltzTraP2, band interpolation and Boltzmann transport, 5 runs (24 atoms): from 4 s (9 bands, 51 irreducible k-points) to 25 s (10 bands, 1,823 irreducible k-points) on 4 vCPUs (AMD EPYC), summing to 49 s.", "Together these used 6.7 vCPU-hours."]}}